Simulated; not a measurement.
{"material": "amorphous B₅₀Al₂₅Zn₂₅ oxide", "family": "silicate glasses and oxynitrides", "design": {"base": "B", "second": "Al", "second_percent": 25, "third": "Zn", "third_percent": 25, "fourth": null, "fourth_percent": 0, "nitrogen": 0}, "nominal_atomic_percent": {"Al": 10.53, "B": 21.05, "O": 57.89, "Zn": 10.53}, "method": "One cell of this glass, which learned potentials quenched from the melt and DFT then relaxed. One cell's values scatter about the glass's. Springs kept the hot anions from pairing. So fast a quench leaves more disorder than a real glass has, and the composition may really crystallise or unmix. VASP then calculated the cells in r²SCAN+rVV10 at one k-point, without spin. A cell counts as relaxed if no force is over 0.15 eV/Å. A learned potential proposes how the ions follow a strain or a field, and directions in which it slides are pinned. That can leave one cell's modulus a fifth too high. The moduli are Voigt's averages, an upper bound. Neighbours are counted within 1.32 times the cation's usual distance to its three nearest anions, and their means are over the cations. The mean bond length averages each kind of bond's median. The formation energy is from the elements' crystals and molecules, whose runs had their own cutoff and k-meshes, with no correction. The electrons' responses are plain r²SCAN's. The spectrum is of independent electrons on a finer mesh, with the empty bands raised by HSE06's shift. Tauc's line is fitted where α is 30,000 to 200,000 per cm, and no gap is given where it ends well below the cells' lowest transitions. The index is at 633 nm, from ε∞ in a finite field, with that spectrum's dispersion.", "check_against_measurements": {"summary": "Against measurements on dense films and bulk glasses of oxides and oxynitrides, this method's mean error, and its root-mean-square error in a change, were: density 1% low and 5% (45 cases); Young's modulus 18% low and 21% (29 cases); index 1% high and 3% (34 cases); dielectric constant κ 3% low and 37% (76 cases); Tauc gap 13% low and 23% (31 cases, and 1 with no value). Over amorphous materials of all sorts, they were 1% high and 2% for 50 bond lengths, and 1% high and 13% for 53 coordination numbers. No formation energy or thermal conductivity was compared.", "properties": {"density": {"bar": "met", "least_change_taken_as_resolved": "12%"}, "Young's modulus": {"bar": "missed, with an error in a change of 21% (23% among films), against a bar of 11% and 64% for predicting no change", "least_change_taken_as_resolved": "26%"}, "refractive index": {"bar": "missed, with an error in a change of 4.1% among films, against a bar of 3.5% and 19% for predicting no change", "least_change_taken_as_resolved": "7%"}, "dielectric constant κ": {"bar": "missed, with an error in a change of 37% (45% among films), against a bar of 15% and 90% for predicting no change", "least_change_taken_as_resolved": "57%"}, "Tauc gap": {"bar": "missed, with an error in a change of 23%, against a bar of 9% and 39% for predicting no change", "least_change_taken_as_resolved": "26%"}, "mean bond length": {"bar": "missed, with an error in a change of 2.7% among films, against a bar of 2% and 22% for predicting no change", "least_change_taken_as_resolved": "4%"}, "mean coordination number": {"bar": "missed, with an error in a change of 13% (15% among films), against a bar of 10% and 69% for predicting no change", "least_change_taken_as_resolved": "17%"}}}, "atoms_in_the_cell": {"Al": 11, "B": 21, "O": 59, "Zn": 11}, "density_g_per_cm3": 3.164, "youngs_modulus_gpa": 64.596, "mean_coordination": 3.767, "mean_bond_length_angstrom": 1.691, "formation_energy_ev_per_atom": -2.522, "static_dielectric_constant": 6.668, "refractive_index": 1.639, "tauc_gap_ev": 5.29, "bulk_modulus_gpa": 71.857, "shear_modulus_gpa": 23.922, "electronic_dielectric_constant": 2.646, "hse06_gap_between_levels_at_gamma_ev": 5.195, "failures": [], "structure_from_the_learned_potential": {"cubic_cell_side_angstrom": 10.481, "positions_angstrom": {"Al": [[0.275, 3.558, 8.383], [0.985, 8.525, 7.422], [8.81, 10.326, 2.394], [9.527, 4.545, 5.652], [2.843, 1.774, 4.508], [10.208, 1.984, 3.904], [5.87, 8.123, 7.444], [7.522, 3.06, 9.176], [5.797, 2.975, 1.545], [10.147, 0.919, 9.114], [7.146, 8.703, 4.831]], "B": [[7.966, 10.035, 10.307], [3.373, 7.531, 6.499], [1.207, 6.373, 3.206], [7.66, 6.89, 0.744], [6.913, 5.627, 4.719], [3.839, 10.173, 8.246], [1.703, 0.663, 7.944], [4.511, 0.526, 1.845], [5.276, 7.841, 1.402], [1.613, 8.068, 4.853], [3.587, 9.406, 0.303], [2.706, 3.582, 6.96], [9.377, 1.828, 6.533], [2.191, 7.237, 0.048], [3.317, 3.114, 2.031], [1.42, 2.555, 0.303], [10.143, 6.225, 7.792], [4.74, 10.233, 4.14], [10.083, 4.65, 2.941], [6.993, 5.807, 9.014], [5.991, 3.537, 4.311]], "O": [[6.98, 4.561, 8.424], [3.332, 10.317, 1.511], [9.265, 2.62, 9.459], [10.315, 5.992, 3.286], [10.323, 7.505, 8.236], [5.718, 4.974, 4.46], [9.331, 1.437, 5.269], [6.888, 6.984, 4.559], [7.204, 8.945, 6.562], [7.982, 4.907, 5.055], [3.839, 3.723, 7.778], [5.873, 2.716, 5.352], [9.987, 5.199, 8.734], [2.44, 8.583, 0.135], [4.856, 8.756, 0.498], [0.886, 6.939, 0.303], [4.244, 3.917, 1.317], [5.456, 9.142, 4.548], [2.132, 5.532, 2.86], [4.473, 7.309, 2.389], [2.192, 2.615, 1.437], [1.308, 1.31, 3.72], [7.013, 9.951, 9.358], [9.658, 3.189, 6.831], [9.224, 1.535, 2.542], [1.018, 1.821, 8.112], [5.041, 1.445, 0.967], [3.673, 0.251, 4.753], [7.648, 10.223, 1.118], [8.38, 9.237, 3.727], [7.097, 3.07, 0.398], [2.854, 7.529, 5.182], [1.301, 3.627, 9.959], [6.467, 3.176, 3.09], [6.565, 7.381, 1.336], [10.14, 5.934, 6.464], [3.134, 6.255, 10.313], [5.215, 0.305, 2.956], [6.465, 1.883, 8.335], [0.914, 10.063, 8.321], [1.227, 7.736, 3.552], [2.967, 0.464, 7.496], [3.717, 10.349, 9.629], [2.608, 7.823, 7.558], [0.736, 1.361, 0.19], [10.183, 3.8, 4.042], [2.614, 2.842, 5.852], [9.303, 10.01, 9.887], [10.377, 9.558, 1.963], [4.901, 9.562, 7.733], [3.653, 2.72, 3.254], [8.916, 7.238, 1.157], [6.491, 6.927, 8.509], [4.692, 7.195, 6.466], [9.118, 0.94, 7.544], [0.834, 8.74, 5.685], [1.662, 4.336, 7.481], [9.803, 4.315, 1.679], [7.644, 5.876, 10.273]], "Zn": [[3.632, 5.73, 1.701], [9.627, 7.913, 2.968], [5.513, 3.149, 7.105], [1.409, 0.352, 1.951], [7.363, 0.128, 7.532], [5.585, 0.697, 9.743], [2.841, 4.795, 9.119], [8.906, 2.683, 1.055], [10.357, 8.585, 0.217], [4.797, 7.17, 4.319], [9.946, 5.618, 0.168]]}}, "structure_relaxed_by_dft": {"cubic_cell_side_angstrom": 10.47, "positions_angstrom": {"Al": [[0.26, 3.564, 8.371], [0.974, 8.525, 7.417], [8.8, 10.316, 2.39], [9.514, 4.547, 5.64], [2.843, 1.772, 4.516], [10.206, 1.985, 3.902], [5.88, 8.109, 7.449], [7.516, 3.041, 9.153], [5.792, 2.973, 1.537], [10.141, 0.919, 9.102], [7.151, 8.683, 4.828]], "B": [[7.951, 10.024, 10.29], [3.372, 7.499, 6.526], [1.232, 6.367, 3.208], [7.647, 6.868, 0.748], [6.903, 5.614, 4.703], [3.841, 10.165, 8.224], [1.706, 0.684, 7.923], [4.499, 0.523, 1.851], [5.271, 7.841, 1.409], [1.637, 8.072, 4.85], [3.576, 9.407, 0.294], [2.701, 3.599, 6.949], [9.356, 1.834, 6.525], [2.199, 7.232, 0.042], [3.309, 3.115, 2.037], [1.413, 2.56, 0.303], [10.104, 6.238, 7.787], [4.733, 10.213, 4.155], [10.083, 4.647, 2.94], [6.984, 5.785, 9.011], [5.986, 3.524, 4.308]], "O": [[6.959, 4.54, 8.406], [3.317, 10.31, 1.508], [9.261, 2.62, 9.445], [10.321, 5.991, 3.276], [10.284, 7.524, 8.236], [5.698, 4.964, 4.461], [9.308, 1.449, 5.256], [6.884, 6.97, 4.552], [7.216, 8.916, 6.56], [7.977, 4.884, 5.016], [3.834, 3.737, 7.777], [5.881, 2.704, 5.355], [9.961, 5.204, 8.724], [2.429, 8.584, 0.115], [4.842, 8.752, 0.502], [0.9, 6.92, 0.31], [4.242, 3.915, 1.315], [5.459, 9.127, 4.566], [2.15, 5.509, 2.875], [4.467, 7.308, 2.401], [2.175, 2.636, 1.443], [1.311, 1.302, 3.726], [6.991, 9.926, 9.344], [9.64, 3.2, 6.826], [9.23, 1.532, 2.537], [1.012, 1.84, 8.091], [5.033, 1.446, 0.976], [3.664, 0.248, 4.767], [7.639, 10.233, 1.112], [8.376, 9.22, 3.715], [7.085, 3.045, 0.382], [2.867, 7.511, 5.195], [1.29, 3.636, 9.945], [6.465, 3.181, 3.079], [6.558, 7.383, 1.334], [10.092, 5.952, 6.454], [3.156, 6.257, 10.3], [5.199, 0.289, 2.962], [6.462, 1.867, 8.316], [0.919, 10.067, 8.306], [1.253, 7.734, 3.549], [2.972, 0.483, 7.482], [3.718, 10.351, 9.61], [2.583, 7.797, 7.571], [0.746, 1.357, 0.175], [10.191, 3.8, 4.047], [2.614, 2.853, 5.843], [9.288, 10.005, 9.864], [10.358, 9.543, 1.94], [4.89, 9.537, 7.707], [3.649, 2.71, 3.256], [8.911, 7.221, 1.14], [6.517, 6.923, 8.511], [4.69, 7.155, 6.505], [9.107, 0.944, 7.537], [0.856, 8.753, 5.68], [1.65, 4.349, 7.471], [9.796, 4.304, 1.681], [7.61, 5.832, 10.284]], "Zn": [[3.638, 5.727, 1.703], [9.638, 7.903, 2.951], [5.514, 3.172, 7.104], [1.402, 0.344, 1.947], [7.361, 0.11, 7.52], [5.586, 0.716, 9.741], [2.826, 4.795, 9.123], [8.882, 2.678, 1.059], [10.342, 8.563, 0.183], [4.784, 7.157, 4.332], [9.957, 5.597, 0.172]]}}, "run_times": ["melt and quench on the learned potential PET-MAD-S 1.6 (with VASP's single points, to correct its pressure), 6 runs (100 to 102 atoms): 5,306 to 8,327 s each on 4 vCPUs (AMD EPYC).", "r²SCAN+rVV10 relaxation in VASP, 6 runs (100 to 102 atoms): 410 to 2,675 s each on 16 vCPUs (AMD EPYC, Intel Xeon).", "r²SCAN response to a field in VASP, 4 runs (100 to 102 atoms): 869 to 1,534 s each on 16 vCPUs (AMD EPYC, Intel Xeon).", "r²SCAN+rVV10 force constants in VASP, 4 runs (100 to 102 atoms): 859 to 1,522 s each on 16 vCPUs (AMD EPYC, Intel Xeon).", "r²SCAN+rVV10 elastic constants in VASP, 6 runs (100 to 102 atoms): 1,603 to 2,456 s each on 16 vCPUs (AMD EPYC, Intel Xeon).", "HSE06 levels in VASP, 4 runs (100 to 102 atoms): 106 to 191 s each on 16 vCPUs (AMD EPYC, Intel Xeon).", "r²SCAN optical spectrum in VASP, 4 runs (100 to 102 atoms): 539 to 960 s each on 16 vCPUs (AMD EPYC, Intel Xeon)."]}